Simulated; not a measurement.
{"formula": "Ca7Mg", "space_group": "Fm-3m", "property": "plasma frequency and Fermi velocity", "method": {"name": "r²SCAN", "program": "The DFT code and BoltzTraP2 26.3.1", "known_error": "In our tests on 28 metals, its plasma frequencies missed the measured ones by 13% in the median and were mostly too high, most of all in the magnets Fe and FeSn, at 1.7 and 2.6 times the measured."}, "notes": ["BoltzTraP2 interpolated the bands from 413 irreducible k-points. The sums over the Fermi surface are at 300 K, without spin–orbit coupling. The plasma frequency is Drude's, unscreened. All electrons are taken to have one mean free path λ, which isn't calculated. Correlations that make electrons heavier are left out."], "caution": "The crystal's structure or ground state is in some doubt; see the notes after the results.", "values": {"plasma_frequency_eV": 4.04, "rms_fermi_velocity_1e5_m_per_s": 4.53, "resistivity_times_mean_free_path_1e-16_ohm_m2": 14.5}, "structure": {"cell": {"a": 10.879}, "sites": [["Ca", "4a", 0, 0, 0], ["Ca", "24d", 0, 0.25, 0.25], ["Mg", "4b", 0.5, 0.5, 0.5]], "relaxed_in": "r²SCAN", "starting_structure": "a calculated one from the Alexandria database"}, "ground_state": {"method": "r²SCAN", "program": "dft", "energy_above_hull_meV_per_atom": 47, "magnetic_order": "none"}, "notes_on_the_results": {"notes": ["On their own k-mesh, these sums have 1.22 states per eV and atom at the Fermi level.", "The remaining notes are on the crystal's structure and ground state.", "Another structure of this formula, one from Alexandria in space group I4/mmm, lies 20 meV per atom below the crystal."]}, "run_times": {"this_property": ["r²SCAN single point with band energies, 3 runs (8 atoms, 5×5×5 k-mesh): from 5 s (bands at 16 k-points) to 20 s (bands at 72 k-points) on 4 vCPUs (AMD EPYC), summing to 35 s.", "r²SCAN single point with band energies, 6 runs (8 atoms, 5×5×5 k-mesh): from 8 s (bands at 320 k-points) to 15 s (bands at 165 k-points) on 16 vCPUs, summing to 67 s.", "BoltzTraP2, band interpolation and Boltzmann transport, 5 runs (8 atoms, 7 bands): from 3 s (72 irreducible k-points) to 7 s (413 irreducible k-points) on 4 vCPUs, summing to 23 s.", "Together these used 22 vCPU-minutes."]}}